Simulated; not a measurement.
{"formula": "YCo3ZnB", "space_group": "P6/mmm", "property": "magnetic ordering temperature, exchange couplings and magnons", "method": {"name": "r²SCAN linear response, with a classical Monte Carlo", "program": "The DFT code and UppASD 6.0.2"}, "notes": ["The spins are turned slightly, with all the electrons free to relax, and the energy is mapped on E = −Σ J e·e over pairs of unit vectors, so a positive J favours parallel spins.", "The Curie–Weiss temperature is much rougher than an ordering temperature, and can have the wrong sign where couplings compete.", "A coupling's neighbours are the number of such pairs that an atom of its first site has, on average.", "An element's sites are numbered as they come in the structure.", "The remaining notes are on the crystal's structure and ground state.", "r²SCAN puts the magnetic metals Cr, Fe and Co too low in energy beside many of their compounds, so one that has been made can seem unstable, most of all where that element is among its competing phases.", "r²SCAN can give a metal moments that are too large, or that the real one lacks, and can choose the wrong order."], "caution": "Some of these results are doubtful; see the notes after them.", "structure": {"cell": {"a": 5.078, "c": 6.832}, "sites": [["Y", "1a", 0, 0, 0], ["Y", "1b", 0, 0, 0.5], ["Co", "6i", 0.5, 0, 0.2952], ["Zn", "2c", "1/3", "2/3", 0], ["B", "2d", "1/3", "2/3", 0.5]], "relaxed_in": "r²SCAN", "starting_structure": "a calculated one, made by putting other elements into a structure from the Materials Project or the Crystallography Open Database and relaxing it with the learned potential PET-OMat"}, "values": {"curie_temperature_K": 299, "mean_field_temperature_K": 428, "curie_weiss_temperature_K": 428, "model_keeps_the_order": true, "magnon_bandwidth_meV": 584, "spin_wave_stiffness_meV_Å2": 581, "exchange_stiffness_pJ_per_m": 6.9, "mean_spins_with_what_they_induce_μB": {"Co": 0.75}, "chief_couplings": [{"pair": "Co–Co", "distance_Å": 2.54, "neighbours": 4, "J_meV": 15.0}, {"pair": "Co–Co", "distance_Å": 2.8, "neighbours": 1, "J_meV": 29.7}, {"pair": "Co–Co", "distance_Å": 3.78, "neighbours": 4, "J_meV": -6.3}, {"pair": "Co–Co", "distance_Å": 4.03, "neighbours": 1, "J_meV": 31.3}, {"pair": "Co–Co", "distance_Å": 4.4, "neighbours": 4, "J_meV": 3.8}, {"pair": "Co–Co", "distance_Å": 4.77, "neighbours": 4, "J_meV": -2.2}, {"pair": "Co–Co", "distance_Å": 9.63, "neighbours": 1, "J_meV": -2.3}]}, "ground_state": {"method": "r²SCAN", "program": "dft", "energy_above_hull_meV_per_atom": 48, "magnetic_order": "ferromagnetic", "kind_of_order_is_decided_in_this_method": false}, "notes_on_the_results": {"notes": ["In this calculation it is a metal. The moments on Y1 (0.36 μB) and Y2 (0.37 μB) count as induced, and not as spins. Induced moments are by Hirshfeld's partitioning.", "All of one atom's couplings add up to: Co +111 meV. The model fades them out between 12 and 24 Å, and each sum is of the faded ones, though the chief couplings are given whole.", "In the model this order is stable against every small turn, so no spiral, canting or other order lies lower.", "Moments this small change their size as they turn, which the model leaves out, so the temperatures may be wrong by a factor of two or more. Couplings that oppose this order cancel 39% of those that favour it. The Monte Carlo's figure is sensitive to errors in that share.", "The magnons are from linear spin-wave theory without anisotropy. Their stiffness is the geometric mean of three principal values that run from 310 to 800 meV Å². The higher magnons would be broadened by the electrons' spin flips. The model holds these small moments at a fixed size, so its magnons may be far off.", "The response is on a k-mesh of 800 points, with a smearing of 0.1 eV.", "A metal's distant couplings converge slowly. In our test on 142 metals of up to 16 atoms, by the force theorem, a k-mesh 1.5 times as fine, with the couplings faded out by 36 Å, changed the mean-field temperature by a median 1%. It changed those stiffnesses and magnon speeds that we would give as values by a median 3%, and one in ten by over 14%, and it reversed the order's stability against small turns in 9 of the metals.", "The remaining notes are on the crystal's structure and ground state.", "The magnetic order is undecided, since the lowest states are too close to rank with confidence."]}, "run_times": {"this_property": ["r²SCAN single point (12 atoms, 108 k-points, spin-polarised, light settings): 7 s on 4 vCPUs (AMD EPYC).", "r²SCAN single point with exchange couplings (12 atoms, 800 k-points, spin-polarised): 22 min on 8 vCPUs (Intel Xeon).", "UppASD, classical Heisenberg Monte Carlo temperature scan with the model's ground state and spin waves (6 spins and 6,717 couplings per cell, supercells of some thousands of spins): 12 min on 4 vCPUs (AMD EPYC).", "Together these used 3.8 vCPU-hours."]}}